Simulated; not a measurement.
{"formula": "In2SiSeS2", "space_group": "C2/m", "property": "electric field gradients and quadrupole couplings", "method": {"name": "r²SCAN+rVV10", "program": "dft", "known_error": "In our tests on 74 crystals, 83 quadrupole couplings of various elements lay typically 10% from the measured ones, and within 25% four times in five, though small ones can be far off."}, "notes": ["The gradients are for atoms at rest. Vzz is the tensor's principal value of largest size. A coupling is the size of eQVzz/h, for the isotope's tabulated quadrupole moment Q (Stone, IAEA, INDC(NDS)-0833, 2021). A site's number counts its element's sites in the structure's order.", "Spin–orbit coupling is left out, which can move the gradients at and beside In. In our tests it moved some heavy elements' by next to nothing, and Bi's in Bi₂Se₃ by over half."], "caution": "Some of these results are doubtful; see the notes after them.", "structure": {"cell": {"a": 12.191, "b": 6.581, "c": 9.12, "beta": 121.09}, "sites": [["In", "4i", 0.1176, 0, 0.4053], ["In", "4i", 0.2938, 0, 0.1717], ["Si", "4i", 0.3899, 0, 0.8285], ["Se", "4i", 0.4097, 0, 0.5965], ["S", "4g", 0, 0.2542, 0], ["S", "4i", 0.1981, 0, 0.7644]], "relaxed_in": "r²SCAN+rVV10", "starting_structure": "a calculated one from the Open Quantum Materials Database"}, "values": {"sites": {"In1": {"Vzz_1e21_V_per_m2": -4.34, "asymmetry": 0.23, "Vzz_axis": "at 17° to its shortest bond (to S)", "isotope": "115In", "quadrupole_coupling_size_MHz": 81.1, "highest_NQR_line_MHz": 13.5}, "In2": {"Vzz_1e21_V_per_m2": -4.83, "asymmetry": 0.21, "Vzz_axis": "towards a neighbouring Se", "isotope": "115In", "quadrupole_coupling_size_MHz": 90.1, "highest_NQR_line_MHz": 15.0}, "Si": {"Vzz_1e21_V_per_m2": 1.85, "asymmetry": 0.96}, "Se": {"Vzz_1e21_V_per_m2": 19.1, "asymmetry": 0.39}, "S1": {"Vzz_1e21_V_per_m2": -10.6, "asymmetry": 0.77, "isotope": "33S", "quadrupole_coupling_size_MHz": 17.8, "highest_NQR_line_MHz": 9.76}, "S2": {"Vzz_1e21_V_per_m2": 8.4, "asymmetry": 0.4, "isotope": "33S", "quadrupole_coupling_size_MHz": 14.1, "highest_NQR_line_MHz": 7.23}}}, "ground_state": {"method": "r²SCAN+rVV10", "program": "dft", "energy_above_hull_meV_per_atom": 132, "magnetic_order": "none"}, "notes_on_the_results": {"notes": ["By Löwdin's projections, In1's p orbital along the axis of Vzz holds 0.38 electrons, and the two across it 0.34 each on average; In2's p orbital along the axis of Vzz holds 0.35 electrons, and the two across it 0.29 each on average. These counts move charge from anions to cations, so they compare only between sites with like neighbours, and to about 0.03 electron. In our tests an imbalance of under 0.2 electron followed the gradient poorly.", "Where the asymmetry is near 1, Vzz's sign and axis say little.", "The remaining notes are on the crystal's structure and ground state.", "At its size, the gap in r²SCAN+rVV10 is typically 20 to 40% too narrow, by our tests, and can be under half the real one."]}, "run_times": {"this_property": ["r²SCAN+rVV10 single point with electric field gradients (12 atoms, 120 k-points): 11 s on 16 vCPUs (AMD EPYC).", "r²SCAN+rVV10 single point (12 atoms, 120 k-points): 16 s on 16 vCPUs (AMD EPYC).", "Together these used 7.2 vCPU-minutes."]}}